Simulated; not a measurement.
{"formula": "LiBrO4·3H2O", "space_group": "P6_3mc", "property": "Raman spectrum", "method": {"name": "harmonic modes at Γ, from force constants by displacements in r²SCAN+rVV10, and Born charges and Raman tensors by perturbation theory in r²SCAN, with Placzek's formula for a powder's areas at 532 nm and 300 K, off resonance", "program": "The DFT code, with our own scripts for the modes, their symmetries and their areas", "known_error": "In our tests on 40 insulators, half of 110 measured Raman lines were met within 1.4%, and nine in ten within 7%; the line of largest area was the one that is measured strongest in 8 of 10 crystals (whose spectra we took from memory), and no efficiency was set against a measured one."}, "notes": ["Strongest means of largest area. Widths aren't calculated, and a narrow line may stand taller.", "Only a few kinds of bond are examined in naming a mode's motion, so it may also stretch others.", "Stability away from Γ wasn't calculated.", "The remaining notes are on the crystal's structure and ground state.", "The gap in r²SCAN+rVV10 is typically 20 to 30% too narrow, by our tests."], "structure": {"cell": {"a": 7.719, "c": 5.309}, "sites": [["Li", "2a", 0, 0, 0], ["H", "12d", 0.0652, 0.3301, 0.2463], ["Br", "2b", "1/3", "2/3", 0.7861], ["O", "2b", "1/3", "2/3", 0.0908], ["O", "6c", 0.1209, 0.8791, 0.2498], ["O", "6c", 0.4475, 0.5525, 0.6802]], "relaxed_in": "r²SCAN+rVV10", "starting_structure": "a measured one from the Crystallography Open Database"}, "values": {"lines_allowed_by_symmetry": 38, "strongest_line_cm-1": 816, "strongest_line_percent_of_area": 37, "strongest_line_efficiency_1e-9_per_cm_per_sr": 230, "total_efficiency_1e-9_per_cm_per_sr": 610, "lines": [{"frequency_cm-1": 65, "symmetry": "A1", "area_percent_of_strongest": 2, "kinetic_energy_and_motion": "O 71%, Br 17%; shifts H₂O groups"}, {"frequency_cm-1": 84, "symmetry": "E2", "area_percent_of_strongest": "<1", "kinetic_energy_and_motion": "O 75%, Br 24%"}, {"frequency_cm-1": 99, "symmetry": "E2", "area_percent_of_strongest": 3, "kinetic_energy_and_motion": "O 66%, Br 33%"}, {"frequency_cm-1": 124, "symmetry": "E1", "area_percent_of_strongest": "<1", "kinetic_energy_and_motion": "O 94%; turns BrO₄ groups"}, {"frequency_cm-1": 143, "symmetry": "E1", "area_percent_of_strongest": "<1", "kinetic_energy_and_motion": "O 74%"}, {"frequency_cm-1": 160, "symmetry": "E1", "area_percent_of_strongest": 1, "kinetic_energy_and_motion": "O 84%; shifts H₂O groups"}, {"frequency_cm-1": 184, "symmetry": "E2", "area_percent_of_strongest": "<1", "kinetic_energy_and_motion": "O 82%; shifts H₂O groups"}, {"frequency_cm-1": 195, "symmetry": "E2", "area_percent_of_strongest": 2, "kinetic_energy_and_motion": "O 81%, H 17%; shifts H₂O groups"}, {"frequency_cm-1": 215, "symmetry": "E1", "area_percent_of_strongest": "<1", "kinetic_energy_and_motion": "O 73%, H 23%; shifts H₂O groups"}, {"frequency_cm-1": 235, "symmetry": "E2", "area_percent_of_strongest": 3, "kinetic_energy_and_motion": "O 85%; shifts H₂O groups"}, {"frequency_cm-1": 289, "symmetry": "E2", "area_percent_of_strongest": "<1", "kinetic_energy_and_motion": "Li 85%"}, {"frequency_cm-1": 309, "symmetry": "A1", "area_percent_of_strongest": "<1", "kinetic_energy_and_motion": "O 85%; shifts H₂O groups"}, {"frequency_cm-1": 317, "symmetry": "A1", "area_percent_of_strongest": "<1", "kinetic_energy_and_motion": "Li 82%, O 16%"}, {"frequency_cm-1": 334, "symmetry": "E1", "area_percent_of_strongest": 24, "kinetic_energy_and_motion": "O 95%; bends BrO₄ groups"}, {"frequency_cm-1": 344, "symmetry": "E2", "area_percent_of_strongest": 7, "kinetic_energy_and_motion": "O 98%; bends BrO₄ groups"}, {"frequency_cm-1": 371, "symmetry": "E1", "area_percent_of_strongest": "<1", "kinetic_energy_and_motion": "Li 49%, O 26%, H 24%"}, {"frequency_cm-1": 394, "symmetry": "A1", "area_percent_of_strongest": 8, "kinetic_energy_and_motion": "O 77%, Br 21%; bends BrO₄ groups"}, {"frequency_cm-1": 407, "symmetry": "E1", "area_percent_of_strongest": 5, "kinetic_energy_and_motion": "O 76%, Br 18%; bends BrO₄ groups"}, {"frequency_cm-1": 412, "symmetry": "E2", "area_percent_of_strongest": 20, "kinetic_energy_and_motion": "O 77%, Br 17%; bends BrO₄ groups"}, {"frequency_cm-1": 479, "symmetry": "E2", "area_percent_of_strongest": "<1", "kinetic_energy_and_motion": "H 88%; turns H₂O groups"}, {"frequency_cm-1": 493, "symmetry": "E1", "area_percent_of_strongest": "<1", "kinetic_energy_and_motion": "H 91%; turns H₂O groups"}, {"frequency_cm-1": 523, "symmetry": "A1", "area_percent_of_strongest": "<1", "kinetic_energy_and_motion": "H 90%; turns H₂O groups"}, {"frequency_cm-1": 548, "symmetry": "E2", "area_percent_of_strongest": "<1", "kinetic_energy_and_motion": "H 83%, O 16%; turns H₂O groups"}, {"frequency_cm-1": 604, "symmetry": "E1", "area_percent_of_strongest": "<1", "kinetic_energy_and_motion": "H 60%, Li 20%, O 19%; turns H₂O groups"}, {"frequency_cm-1": 688, "symmetry": "E1", "area_percent_of_strongest": 1, "kinetic_energy_and_motion": "H 94%; turns H₂O groups"}, {"frequency_cm-1": 703, "symmetry": "E2", "area_percent_of_strongest": "<1", "kinetic_energy_and_motion": "H 91%; turns H₂O groups"}, {"frequency_cm-1": 816, "symmetry": "A1", "area_percent_of_strongest": 100, "kinetic_energy_and_motion": "O 100%; stretches Br–O symmetrically"}, {"frequency_cm-1": 859, "symmetry": "E1", "area_percent_of_strongest": 6, "kinetic_energy_and_motion": "O 75%, Br 22%; stretches Br–O antisymmetrically"}, {"frequency_cm-1": 883, "symmetry": "E2", "area_percent_of_strongest": 14, "kinetic_energy_and_motion": "O 76%, Br 23%; stretches Br–O antisymmetrically"}, {"frequency_cm-1": 886, "symmetry": "A1", "area_percent_of_strongest": 4, "kinetic_energy_and_motion": "O 77%, Br 22%; stretches Br–O antisymmetrically"}, {"frequency_cm-1": 1627, "symmetry": "E1", "area_percent_of_strongest": "<1", "kinetic_energy_and_motion": "H 93%; bends H₂O groups"}, {"frequency_cm-1": 1631, "symmetry": "E2", "area_percent_of_strongest": 2, "kinetic_energy_and_motion": "H 93%; bends H₂O groups"}, {"frequency_cm-1": 1655, "symmetry": "A1", "area_percent_of_strongest": "<1", "kinetic_energy_and_motion": "H 94%; bends H₂O groups"}, {"frequency_cm-1": 3619, "symmetry": "E2", "area_percent_of_strongest": 13, "kinetic_energy_and_motion": "H 96%; stretches O–H symmetrically"}, {"frequency_cm-1": 3629, "symmetry": "E1", "area_percent_of_strongest": "<1", "kinetic_energy_and_motion": "H 96%; stretches O–H symmetrically"}, {"frequency_cm-1": 3660, "symmetry": "A1", "area_percent_of_strongest": 44, "kinetic_energy_and_motion": "H 96%; stretches O–H symmetrically"}, {"frequency_cm-1": 3676, "symmetry": "E1", "area_percent_of_strongest": "<1", "kinetic_energy_and_motion": "H 93%; stretches O–H antisymmetrically"}, {"frequency_cm-1": 3681, "symmetry": "E2", "area_percent_of_strongest": 6, "kinetic_energy_and_motion": "H 93%; stretches O–H antisymmetrically"}], "optical_modes_by_where_symmetry_allows_them": {"Raman": "15E2", "Raman and infrared": "9A1 + 14E1", "neither Raman nor infrared": "5A2 + 10B1 + 5B2"}, "mean_electronic_permittivity": 2.46}, "ground_state": {"method": "r²SCAN+rVV10", "program": "dft", "energy_above_hull_meV_per_atom": 93, "magnetic_order": "none"}, "notes_on_the_results": {"notes": ["In the vibration at 816 cm⁻¹, with the largest move of an atom taken as 0.1 Å, the first-order changes of length include +0.08 to +0.10 Å for Br–O (1.62 to 1.63 Å long).", "For the three strongest lines, the sites with at least 15% of the kinetic energy are: O3 (82%) and O1 (18%) in the A1 line at 816 cm⁻¹; H (96%) in the A1 line at 3660 cm⁻¹; O3 (60%) and O1 (34%) in the E1 line at 334 cm⁻¹. An element's sites are numbered in the structure's order.", "Polar modes are given at their transverse frequencies, with only the Raman area that is scattered within about 15 cm⁻¹ of those. Their longitudinal and oblique waves scatter at other frequencies, up to 3714 cm⁻¹, and are left out of the lines, the total and the shares.", "The remaining notes are on the crystal's structure and ground state.", "Its volume ends 7% smaller than in the measured structure from which it began. The calculation leaves out thermal and zero-point expansion."]}, "run_times": {"this_property": ["r²SCAN+rVV10 finite-difference Γ-point phonons with their ground state (30 atoms, 45 k-points): 81 s on 16 vCPUs (AMD EPYC).", "r²SCAN DFPT permittivity and Born charges with their ground state (30 atoms, 45 k-points, further k-points of its own for the field's response): 15 s on 16 vCPUs (AMD EPYC).", "r²SCAN DFPT Raman tensors and χ⁽²⁾ with their ground state (30 atoms, 12 k-points, 36-point k-mesh for the density and further k-points of its own for the field's response): 45 s on 16 vCPUs (AMD EPYC).", "Together these used 38 vCPU-minutes."]}}